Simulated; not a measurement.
{"formula": "KNpO2(NO3)3", "space_group": "C2/c", "property": "refractive index and optical absorption", "method": {"name": "r²SCAN by independent particles, moved to HSE06's gap, without excitons, local fields, phonons or spin–orbit coupling", "program": "dft", "known_error": "We have no test on magnets, and in our tests on 54 other crystals with direct gaps over 1.2 eV, it missed the refractive index measured below the gap by 3% on average."}, "notes": ["Spin–orbit coupling, which is left out, splits a partly filled f shell, and may change the gap and this spectrum markedly.", "The onsets share the error of HSE06's gap. We have no test on such magnets, and in our tests on four magnetic dioxides of actinides HSE06 missed the measured gap by 0.3 eV on average.", "Coordinates of k are in the reciprocal axes of the conventional cell.", "The remaining notes are on the crystal's structure and ground state.", "A partly filled 5f shell has several states in r²SCAN, and a calculation can end in one that is up to 0.1 eV per atom above the lowest, with another gap and another ranking of the magnetic orders. An order of the 5f electrons can distort a crystal far more here than it really does: in our tests it strained a cubic one by 3.5%.", "The ground state's moments on neptunium are the spins alone, without the orbital moments that spin–orbit coupling brings. The real moments on neptunium, and their order, may be quite different, or they may vanish.", "r²SCAN puts the filled 5f levels of neptunium too high and the empty ones too low, so the real gap may be much wider than r²SCAN's, as it was by 1.5 to 2 eV in our tests of three dioxides.", "With spin–orbit coupling a gap in r²SCAN is usually too narrow, so it needn't be nearer the real one than the gap without.", "r²SCAN can choose the wrong magnetic order, or give one to a crystal that really has none."], "caution": "Some of these results are doubtful; see the notes after them.", "values": {"refractive_index_at_long_wavelengths": 1.65, "electronic_permittivity": 2.73, "refractive_index_at_589_nm": 1.68, "refractive_index_at_589_nm_by_polarisation": {"at 29° from a": 1.57, "at 55° from c": 1.72, "along b": 1.74}, "birefringence_at_long_wavelengths": 0.154, "birefringence_at_589_nm": 0.173, "abbe_number": 39, "onset_of_direct_absorption_at_1_per_μm_eV": 4.81, "onset_above_band_gap_eV": 1.2, "onset_of_direct_absorption_at_10_per_μm_eV": 5.2, "direct_absorption_at_589_nm_per_μm": 0, "efficiency_of_an_ideal_solar_cell_0.5_μm_thick_by_direct_absorption_percent": 0.0}, "structure": {"cell": {"a": 13.431, "b": 9.708, "c": 7.799, "beta": 115.88}, "sites": [["K", "4c", 0.25, 0.25, 0], ["Np", "4e", 0, 0.2303, 0.25], ["N", "4e", 0, 0.527, 0.25], ["N", "8f", 0.1651, 0.0779, 0.5702], ["O", "4e", 0, 0.6517, 0.25], ["O", "8f", 0.0684, 0.4568, 0.3899], ["O", "8f", 0.0962, 0.2312, 0.1553], ["O", "8f", 0.0983, 0.0191, 0.4166], ["O", "8f", 0.1499, 0.2066, 0.5799], ["O", "8f", 0.238, 0.0155, 0.6981]], "relaxed_in": "r²SCAN", "starting_structure": "a calculated one from the Materials Project"}, "ground_state": {"method": "r²SCAN", "program": "dft", "energy_above_hull_meV_per_atom": 0, "magnetic_order": "ferromagnetic", "kind_of_order_is_decided_in_this_method": false}, "notes_on_the_results": {"notes": ["Every transition is moved up by 2.53 eV, which makes the least direct gap 3.62 eV, as in HSE06. That is also its band gap.", "The transition across r²SCAN's least direct gap, at the zone-boundary point k = (0.5, 0.5, 0), is forbidden or nearly so: its Kane energy 2|p|²/m is under 0.01 eV. No transition at that point up to 3.0 eV higher has a mean Kane energy of 1 eV.", "Direct absorption that is under 1 per μm, but can still matter in a thick piece, begins at the least direct gap of 3.62 eV.", "Some polarisation reaches 1 per μm at 4.73 eV, but from 4.97 to 5.14 eV none does, and only at 5.27 eV do they all. The first polarisation lies nearly perpendicular to the ab plane and the last at 24° from a, 75° apart. In between, the strongest absorption falls back to 0.00 per μm, at 5.10 eV.", "Up to 11 eV, the mean ε₂, smoothed, has 5 peaks, of which the lowest in energy and the most prominent are 2.3 at 5.3 eV, 1.7 at 5.9 eV, 4.8 at 8.2 eV and 2.2 at 9.9 eV.", "The shift exceeds the gap that it corrects, so the strength of the absorption near the edge is uncertain. Where that absorption is strong, the index is uncertain too, even at long wavelengths. In a magnet one shift for all transitions is crude, and those within an ion's own shell, which colour many such crystals, are missing. Local fields, which are strong in a molecule or a molecular ion, would lower the index most along its bonds, and can halve the birefringence. With Np, spin–orbit coupling could lower the edge by anything from almost nothing to about 1.2 eV, depending on which states form it. If p, d or f levels of Np form a band edge, spin–orbit coupling mixes them, which can brighten a weak or forbidden transition, though not one that parity forbids, and can shrink the spread between polarisations. r²SCAN misplaces the f levels of Np, so the transitions from or to them are unreliable.", "A weaker band lies below the main absorption, and the onset at 1 per μm may be either's.", "The remaining notes are on the crystal's structure and ground state.", "The crystal's relaxation began in space group R-3c with 32 atoms in the primitive cell, and didn't keep that symmetry.", "The magnetic order is undecided, since the lowest states are too close to rank with confidence."]}, "run_times": {"this_property": ["HSE06 single point with band energies, 2 runs (32 atoms, 18 k-points, bands at 5 k-points, spin-polarised): 8.4 to 8.5 min each on 16 vCPUs (AMD EPYC).", "PBEsol+U single point, 2 runs (32 atoms, 9 k-points, spin-polarised): 21 to 23 s each on 4 vCPUs (AMD EPYC).", "PBEsol+U search for the lowest filling of the orbitals (32 atoms, 9 k-points, spin-polarised, light settings): 2.3 min on 4 vCPUs (AMD EPYC).", "r²SCAN single point with independent-particle optics, 2 runs (32 atoms, 80 k-points, spin-polarised): 80 s (1 k-point for the optics, 66 empty bands) and 17 min (121 empty bands) on 16 vCPUs (AMD EPYC).", "Together these used 9.6 vCPU-hours."]}}